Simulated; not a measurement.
{"formula": "GaBF4", "space_group": "Pnma", "property": "infrared spectrum", "method": {"name": "r²SCAN, from the harmonic vibrations at Γ and the Born charges", "program": "dft", "known_error": "In our tests of r²SCAN on 200 measured infrared and Raman lines of 41 crystals, half of the frequencies were within 1.6% and nine in ten within 7%, soft ones worst, but no intensity was compared with a measurement."}, "notes": ["By symmetry, the optical modes are 11Ag + 7B1g + 11B2g + 7B3g, seen in Raman spectra alone; 10B1u + 6B2u + 10B3u, seen in infrared spectra alone; and 7Au, seen in neither.", "Only a few kinds of bond are examined in naming a mode's motion, so it may also stretch others.", "The lines are at their harmonic, transverse frequencies. Stability away from Γ wasn't calculated. Intensities are areas, averaged over directions and for a mole of the formula as it's written. A relative one has the largest as 100, and is null where symmetry forbids the line. Brackets give the direction of the field that is absorbed. Only the main shares of the kinetic energy are given.", "The remaining notes are on the crystal's structure and ground state.", "The gap of a halide in r²SCAN is typically 25 to 35% too narrow, by our tests."], "caution": "Some of these results are doubtful; see the notes after them.", "structure": {"cell": {"a": 8.698, "b": 5.434, "c": 7.098}, "sites": [["Ga", "4c", 0.1929, 0.25, 0.1842], ["B", "4c", 0.076, 0.25, 0.6778], ["F", "4c", 0.1923, 0.25, 0.5396], ["F", "4c", 0.4312, 0.25, 0.9039], ["F", "8d", 0.0943, 0.0388, 0.791]], "relaxed_in": "r²SCAN", "starting_structure": "a calculated one from the Alexandria database"}, "values": {"infrared_active_lines": 26, "strongest_line_cm-1": 997, "its_intensity_km_per_mol": 867, "total_intensity_km_per_mol": 2650, "highest_polar_longitudinal_frequency_cm-1": 1153, "lines": [{"frequency_cm-1": 30, "symmetry": "Ag", "relative_intensity": null, "raman_active": true, "kinetic_energy": "Ga 88%"}, {"frequency_cm-1": 38, "symmetry": "B3g", "relative_intensity": null, "raman_active": true, "kinetic_energy": "Ga 86%"}, {"frequency_cm-1": 39, "symmetry": "Ag", "relative_intensity": null, "raman_active": true, "kinetic_energy": "Ga 53%, F 42%"}, {"frequency_cm-1": 43, "symmetry": "Au", "relative_intensity": null, "raman_active": false, "kinetic_energy": "Ga 58%, F 39%"}, {"frequency_cm-1": 44, "symmetry": "B3u (∥ a)", "relative_intensity": 1, "raman_active": false, "kinetic_energy": "F 78%, Ga 21%", "motion": "turns BF₄ groups"}, {"frequency_cm-1": 45, "symmetry": "B1u (∥ c)", "relative_intensity": 5, "raman_active": false, "kinetic_energy": "F 59%, Ga 38%"}, {"frequency_cm-1": 46, "symmetry": "B1g", "relative_intensity": null, "raman_active": true, "kinetic_energy": "Ga 67%, F 30%"}, {"frequency_cm-1": 54, "symmetry": "B2u (∥ b)", "relative_intensity": 5, "raman_active": false, "kinetic_energy": "F 62%, Ga 36%"}, {"frequency_cm-1": 55, "symmetry": "Ag", "relative_intensity": null, "raman_active": true, "kinetic_energy": "F 73%, Ga 20%", "motion": "shifts BF₄ groups"}, {"frequency_cm-1": 58, "symmetry": "B2g", "relative_intensity": null, "raman_active": true, "kinetic_energy": "F 68%, Ga 22%", "motion": "shifts BF₄ groups"}, {"frequency_cm-1": 61, "symmetry": "B3u (∥ a)", "relative_intensity": 5, "raman_active": false, "kinetic_energy": "Ga 61%, F 35%"}, {"frequency_cm-1": 62, "symmetry": "Au", "relative_intensity": null, "raman_active": false, "kinetic_energy": "F 60%, Ga 36%"}, {"frequency_cm-1": 64, "symmetry": "B3g", "relative_intensity": null, "raman_active": true, "kinetic_energy": "F 91%", "motion": "turns BF₄ groups"}, {"frequency_cm-1": 71, "symmetry": "B2g", "relative_intensity": null, "raman_active": true, "kinetic_energy": "F 72%, Ga 23%"}, {"frequency_cm-1": 72, "symmetry": "Ag", "relative_intensity": null, "raman_active": true, "kinetic_energy": "F 72%, Ga 28%", "motion": "turns BF₄ groups"}, {"frequency_cm-1": 72, "symmetry": "B1g", "relative_intensity": null, "raman_active": true, "kinetic_energy": "F 93%", "motion": "turns BF₄ groups"}, {"frequency_cm-1": 73, "symmetry": "B3u (∥ a)", "relative_intensity": 5, "raman_active": false, "kinetic_energy": "F 54%, Ga 38%", "motion": "shifts BF₄ groups"}, {"frequency_cm-1": 75, "symmetry": "B1u (∥ c)", "relative_intensity": 4, "raman_active": false, "kinetic_energy": "F 68%, Ga 28%"}, {"frequency_cm-1": 81, "symmetry": "Au", "relative_intensity": null, "raman_active": false, "kinetic_energy": "F 96%", "motion": "turns BF₄ groups"}, {"frequency_cm-1": 82, "symmetry": "B3g", "relative_intensity": null, "raman_active": true, "kinetic_energy": "F 95%", "motion": "turns BF₄ groups"}, {"frequency_cm-1": 82, "symmetry": "B2u (∥ b)", "relative_intensity": 5, "raman_active": false, "kinetic_energy": "F 80%, Ga 19%", "motion": "turns BF₄ groups"}, {"frequency_cm-1": 83, "symmetry": "B1u (∥ c)", "relative_intensity": 0, "raman_active": false, "kinetic_energy": "Ga 78%, F 19%"}, {"frequency_cm-1": 84, "symmetry": "B2g", "relative_intensity": null, "raman_active": true, "kinetic_energy": "F 47%, Ga 47%"}, {"frequency_cm-1": 85, "symmetry": "B1g", "relative_intensity": null, "raman_active": true, "kinetic_energy": "F 74%, Ga 18%", "motion": "shifts BF₄ groups"}, {"frequency_cm-1": 87, "symmetry": "Ag", "relative_intensity": null, "raman_active": true, "kinetic_energy": "F 78%", "motion": "shifts BF₄ groups"}, {"frequency_cm-1": 90, "symmetry": "B2g", "relative_intensity": null, "raman_active": true, "kinetic_energy": "F 54%, Ga 46%"}, {"frequency_cm-1": 90, "symmetry": "B3u (∥ a)", "relative_intensity": 0, "raman_active": false, "kinetic_energy": "F 61%, Ga 36%"}, {"frequency_cm-1": 91, "symmetry": "B3g", "relative_intensity": null, "raman_active": true, "kinetic_energy": "F 89%", "motion": "shifts BF₄ groups"}, {"frequency_cm-1": 97, "symmetry": "Au", "relative_intensity": null, "raman_active": false, "kinetic_energy": "F 95%", "motion": "turns BF₄ groups"}, {"frequency_cm-1": 101, "symmetry": "B1g", "relative_intensity": null, "raman_active": true, "kinetic_energy": "F 91%", "motion": "turns BF₄ groups"}, {"frequency_cm-1": 104, "symmetry": "B2u (∥ b)", "relative_intensity": 0, "raman_active": false, "kinetic_energy": "F 99%", "motion": "turns BF₄ groups"}, {"frequency_cm-1": 128, "symmetry": "B1u (∥ c)", "relative_intensity": 1, "raman_active": false, "kinetic_energy": "F 81%", "motion": "shifts BF₄ groups"}, {"frequency_cm-1": 137, "symmetry": "B2g", "relative_intensity": null, "raman_active": true, "kinetic_energy": "Ga 62%, F 34%"}, {"frequency_cm-1": 342, "symmetry": "B1u (∥ c)", "relative_intensity": 0, "raman_active": false, "kinetic_energy": "F 100%", "motion": "bends BF₄ groups"}, {"frequency_cm-1": 342, "symmetry": "Ag", "relative_intensity": null, "raman_active": true, "kinetic_energy": "F 100%", "motion": "bends BF₄ groups"}, {"frequency_cm-1": 344, "symmetry": "B3g", "relative_intensity": null, "raman_active": true, "kinetic_energy": "F 100%", "motion": "bends BF₄ groups"}, {"frequency_cm-1": 346, "symmetry": "B2g", "relative_intensity": null, "raman_active": true, "kinetic_energy": "F 99%", "motion": "bends BF₄ groups"}, {"frequency_cm-1": 347, "symmetry": "Au", "relative_intensity": null, "raman_active": false, "kinetic_energy": "F 100%", "motion": "bends BF₄ groups"}, {"frequency_cm-1": 349, "symmetry": "B1g", "relative_intensity": null, "raman_active": true, "kinetic_energy": "F 100%", "motion": "bends BF₄ groups"}, {"frequency_cm-1": 353, "symmetry": "B2u (∥ b)", "relative_intensity": 0, "raman_active": false, "kinetic_energy": "F 100%", "motion": "bends BF₄ groups"}, {"frequency_cm-1": 358, "symmetry": "B3u (∥ a)", "relative_intensity": 0, "raman_active": false, "kinetic_energy": "F 100%", "motion": "bends BF₄ groups"}, {"frequency_cm-1": 503, "symmetry": "B1u (∥ c)", "relative_intensity": 1, "raman_active": false, "kinetic_energy": "F 93%", "motion": "bends BF₄ groups"}, {"frequency_cm-1": 507, "symmetry": "Au", "relative_intensity": null, "raman_active": false, "kinetic_energy": "F 92%", "motion": "bends BF₄ groups"}, {"frequency_cm-1": 508, "symmetry": "B2u (∥ b)", "relative_intensity": 1, "raman_active": false, "kinetic_energy": "F 92%", "motion": "bends BF₄ groups"}, {"frequency_cm-1": 508, "symmetry": "B2g", "relative_intensity": null, "raman_active": true, "kinetic_energy": "F 93%", "motion": "bends BF₄ groups"}, {"frequency_cm-1": 509, "symmetry": "Ag", "relative_intensity": null, "raman_active": true, "kinetic_energy": "F 93%", "motion": "bends BF₄ groups"}, {"frequency_cm-1": 509, "symmetry": "B3u (∥ a)", "relative_intensity": 0, "raman_active": false, "kinetic_energy": "F 91%", "motion": "bends BF₄ groups"}, {"frequency_cm-1": 515, "symmetry": "B1g", "relative_intensity": null, "raman_active": true, "kinetic_energy": "F 93%", "motion": "bends BF₄ groups"}, {"frequency_cm-1": 515, "symmetry": "B3g", "relative_intensity": null, "raman_active": true, "kinetic_energy": "F 93%", "motion": "bends BF₄ groups"}, {"frequency_cm-1": 516, "symmetry": "Ag", "relative_intensity": null, "raman_active": true, "kinetic_energy": "F 92%", "motion": "bends BF₄ groups"}, {"frequency_cm-1": 518, "symmetry": "B3u (∥ a)", "relative_intensity": 2, "raman_active": false, "kinetic_energy": "F 93%", "motion": "bends BF₄ groups"}, {"frequency_cm-1": 523, "symmetry": "B1u (∥ c)", "relative_intensity": 0, "raman_active": false, "kinetic_energy": "F 94%", "motion": "bends BF₄ groups"}, {"frequency_cm-1": 529, "symmetry": "B2g", "relative_intensity": null, "raman_active": true, "kinetic_energy": "F 94%", "motion": "bends BF₄ groups"}, {"frequency_cm-1": 761, "symmetry": "B3u (∥ a)", "relative_intensity": 0, "raman_active": false, "kinetic_energy": "F 100%", "motion": "stretches B–F symmetrically"}, {"frequency_cm-1": 763, "symmetry": "B1u (∥ c)", "relative_intensity": 0, "raman_active": false, "kinetic_energy": "F 100%", "motion": "stretches B–F symmetrically"}, {"frequency_cm-1": 763, "symmetry": "B2g", "relative_intensity": null, "raman_active": true, "kinetic_energy": "F 100%", "motion": "stretches B–F symmetrically"}, {"frequency_cm-1": 765, "symmetry": "Ag", "relative_intensity": null, "raman_active": true, "kinetic_energy": "F 100%", "motion": "stretches B–F symmetrically"}, {"frequency_cm-1": 997, "symmetry": "B2u (∥ b)", "relative_intensity": 100, "raman_active": false, "kinetic_energy": "B 81%, F 19%", "motion": "stretches B–F antisymmetrically"}, {"frequency_cm-1": 1000, "symmetry": "Au", "relative_intensity": null, "raman_active": false, "kinetic_energy": "B 81%, F 19%", "motion": "stretches B–F antisymmetrically"}, {"frequency_cm-1": 1001, "symmetry": "Ag", "relative_intensity": null, "raman_active": true, "kinetic_energy": "B 81%, F 19%", "motion": "stretches B–F antisymmetrically"}, {"frequency_cm-1": 1004, "symmetry": "B1u (∥ c)", "relative_intensity": 81, "raman_active": false, "kinetic_energy": "B 81%, F 19%", "motion": "stretches B–F antisymmetrically"}, {"frequency_cm-1": 1006, "symmetry": "B1g", "relative_intensity": null, "raman_active": true, "kinetic_energy": "B 82%, F 18%", "motion": "stretches B–F antisymmetrically"}, {"frequency_cm-1": 1015, "symmetry": "B3g", "relative_intensity": null, "raman_active": true, "kinetic_energy": "B 82%, F 18%", "motion": "stretches B–F antisymmetrically"}, {"frequency_cm-1": 1017, "symmetry": "B3u (∥ a)", "relative_intensity": 8, "raman_active": false, "kinetic_energy": "B 81%, F 19%", "motion": "stretches B–F antisymmetrically"}, {"frequency_cm-1": 1025, "symmetry": "B2g", "relative_intensity": null, "raman_active": true, "kinetic_energy": "B 81%, F 18%", "motion": "stretches B–F antisymmetrically"}, {"frequency_cm-1": 1071, "symmetry": "B3u (∥ a)", "relative_intensity": 76, "raman_active": false, "kinetic_energy": "B 79%, F 21%", "motion": "stretches B–F antisymmetrically"}, {"frequency_cm-1": 1079, "symmetry": "Ag", "relative_intensity": null, "raman_active": true, "kinetic_energy": "B 80%, F 20%", "motion": "stretches B–F antisymmetrically"}, {"frequency_cm-1": 1103, "symmetry": "B2g", "relative_intensity": null, "raman_active": true, "kinetic_energy": "B 80%, F 20%", "motion": "stretches B–F antisymmetrically"}, {"frequency_cm-1": 1147, "symmetry": "B1u (∥ c)", "relative_intensity": 2, "raman_active": false, "kinetic_energy": "B 79%, F 21%", "motion": "stretches B–F antisymmetrically"}]}, "ground_state": {"method": "r²SCAN", "program": "dft", "energy_above_hull_meV_per_atom": 11, "magnetic_order": "none"}, "notes_on_the_results": {"notes": ["The second strongest line, at 1004 cm⁻¹, is 81% as strong as the strongest, so a small error could make them change places.", "The Born charges, as means over directions and each element's atoms, are 1.76 for Ga, 2.52 for B and −1.07 for F. A line's dipole needn't follow from the mean Born charges, since their principal values run from −1.69 to −0.64 for F."]}, "run_times": {"this_property": ["r²SCAN DFPT Γ-point phonons, permittivity and Born charges with their ground state (24 atoms, 36 k-points, further k-points of its own for the field's response): 47 s on 16 vCPUs (AMD EPYC)."]}}